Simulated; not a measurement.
{"formula": "FrCoFeF6", "space_group": "Imma", "property": "effective masses", "method": {"name": "r²SCAN+U without spin–orbit coupling or phonons, as the bare bands' conductivity masses, averaged over each edge's carriers at 300 K", "program": "The DFT code and BoltzTraP2 26.3.1"}, "notes": ["A carrier's mass is the harmonic mean over directions.", "The distance to the next band is the least at one k-point, among the states within 0.1 eV of the edge.", "A density-of-states mass is that of one band with both spins which would hold as many carriers.", "The moments are held in their order, which a real crystal may have lost at 300 K. Another order, even of nearly the same energy, can halve or double a heavy mass.", "Values are capped at 50 mₑ. A heavier mass is only rough, and the interpolation's noise can make it far too light.", "These masses can depend strongly on the U, and with the same U two codes differed by a quarter in one of our tests. Real carriers in such a crystal may hop as small polarons, which are left out.", "Coordinates of k are in the reciprocal axes of the conventional cell.", "The remaining notes are on the crystal's structure and ground state.", "Nearly all the compounds of Fr from which the hull is built are copies of like elements' compounds, so a missing competing phase is likelier than usual.", "In our tests on five chlorides and bromides, the gap in r²SCAN with a U was up to 1.5 eV too narrow. We have tested no fluoride, whose gap may be several eV too narrow.", "r²SCAN+U can choose the wrong magnetic order, or give one to a crystal that really has none."], "caution": "Some of these results are doubtful; see the notes after them.", "structure": {"cell": {"a": 7.374, "b": 7.425, "c": 10.572}, "sites": [["Fr", "4e", 0, 0.25, 0.6182], ["Co", "4c", 0.25, 0.25, 0.25], ["Fe", "4a", 0, 0, 0], ["F", "4e", 0, 0.25, 0.3218], ["F", "4e", 0, 0.25, 0.9356], ["F", "16j", 0.1864, 0.0542, 0.1209]], "relaxed_in": "r²SCAN+U (U = 2.3 eV on Co and 2.5 eV on Fe)", "starting_structure": "a guess, made by putting other elements into another crystal's structure, with its cell estimated from like compounds, by learned potentials and a fit to DFT's volumes"}, "values": {"electron_mass_mₑ": 11, "electron_masses_by_direction_mₑ": {"along b": 4.0, "along c": 46, "along a": "over 50"}, "electron_density_of_states_mass_mₑ": 10, "effective_density_of_conduction_states_at_300_K_per_cm3": 8.3e+20, "conduction_bottom_at": "zone-boundary point k = (0, 0, 1)", "distance_to_the_next_conduction_band_of_its_spin_eV": 0.0, "distance_to_the_conduction_bottom_of_the_other_spin_eV": 2.04, "hole_mass_mₑ": 12, "hole_masses_by_direction_mₑ": {"along a": 6.1, "along c": 17, "along b": 29}, "hole_density_of_states_mass_mₑ": 6.1, "effective_density_of_valence_states_at_300_K_per_cm3": 3.8e+20, "valence_top_at": "Γ", "distance_to_the_next_valence_band_of_its_spin_eV": 0.0, "distance_to_the_valence_top_of_the_other_spin_eV": 0.48}, "ground_state": {"method": "r²SCAN+U", "program": "dft", "energy_above_hull_meV_per_atom": 0, "magnetic_order": "ferrimagnetic"}, "notes_on_the_results": {"notes": ["Electrons, whose edge lies at the zone-boundary point k = (0, 0, 1): 4.03 mₑ along b, 46.2 along c and 99 along a, with a harmonic mean of 10.7. Their density-of-states mass, that of one band with both spins which would hold as many carriers as all their valleys do, is 10.3 mₑ. At the edge's own wavevector, the next band of its spin lies 0.02 eV higher. Among the states within 0.1 eV of the edge, that vertical distance falls to zero. The other spin's edge lies about 2.04 eV higher."], "on_the_method": {"known_error": "We have no test on magnets or on bands as narrow as its electrons' and holes', whose masses depend strongly on the functional and the U, and whose real carriers often hop as small polarons."}}, "run_times": {"this_property": ["r²SCAN+U single point with band energies, 5 runs (18 atoms, 128 k-points, spin-polarised): from 65 s (bands at 40 k-points) to 2.5 min (bands at 320 k-points) on 16 vCPUs (Intel Xeon), summing to 9.1 min.", "BoltzTraP2, band interpolation and Boltzmann transport (18 atoms, 11 bands, 404 irreducible k-points): 6 s on 4 vCPUs (AMD EPYC).", "Together these used 2.4 vCPU-hours."]}}